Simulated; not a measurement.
{"formula": "KTi2Br6", "space_group": "C2/m", "property": "effective masses", "method": {"name": "r²SCAN+U+rVV10 without spin–orbit coupling or phonons, as the bare bands' conductivity masses, averaged over each edge's carriers at 300 K", "program": "The DFT code and BoltzTraP2 26.3.1"}, "notes": ["A carrier's mass is the harmonic mean over directions.", "The distance to the next band is the least at one k-point, among the states within 0.1 eV of the edge.", "A density-of-states mass is that of one band with both spins which would hold as many carriers.", "The moments are held in their order, which a real crystal may have lost at 300 K. Another order, even of nearly the same energy, can halve or double a heavy mass.", "Values are capped at 50 mₑ. A heavier mass is only rough, and the interpolation's noise can make it far too light.", "These masses can depend strongly on the U, and with the same U two codes differed by a quarter in one of our tests. Real carriers in such a crystal may hop as small polarons, which are left out.", "Coordinates of k are in the reciprocal axes of the conventional cell.", "The remaining notes are on the crystal's structure and ground state.", "In our tests on five chlorides and bromides, the gap in r²SCAN with a U was up to 1.5 eV too narrow.", "r²SCAN+U+rVV10 can choose the wrong magnetic order, or give one to a crystal that really has none.", "With a U, an order of the d orbitals can distort a crystal far more than it really does."], "caution": "Some of these results are doubtful; see the notes after them.", "values": {"electron_mass_mₑ": 4.1, "electron_masses_by_direction_mₑ": {"along b": 2.6, "along a": 2.9, "along c": "over 50"}, "electron_density_of_states_mass_mₑ": 3.3, "effective_density_of_conduction_states_at_300_K_per_cm3": 1.5e+20, "conduction_bottom_at": "zone-boundary point k = (0, 0, 0.5)", "distance_to_the_next_conduction_band_of_its_spin_eV": 0.89, "distance_to_the_conduction_bottom_of_the_other_spin_eV": 1.7, "hole_mass_mₑ": 4.1, "hole_masses_by_direction_mₑ": {"along b": 2.0, "along a": 4.6, "along c": "over 50"}, "hole_density_of_states_mass_mₑ": 6.6, "effective_density_of_valence_states_at_300_K_per_cm3": 4.3e+20, "valence_top_at": "zone-boundary point k = (0.5, 0.5, −0.5)", "distance_to_the_next_valence_band_of_its_spin_eV": 0.44, "distance_to_the_valence_top_of_the_other_spin_eV": 2.07}, "structure": {"cell": {"a": 6.793, "b": 11.47, "c": 7.301, "beta": 90.41}, "sites": [["K", "2a", 0, 0, 0], ["Ti", "4h", 0, 0.341, 0.5], ["Br", "4i", 0.3705, 0, 0.7253], ["Br", "8j", 0.173, 0.1761, 0.2997]], "relaxed_in": "r²SCAN+U+rVV10 (U = 1.4 eV on Ti)", "starting_structure": "a calculated one from the Alexandria database"}, "ground_state": {"method": "r²SCAN+U+rVV10", "program": "dft", "energy_above_hull_meV_per_atom": 20, "magnetic_order": "ferromagnetic", "kind_of_order_is_decided_in_this_method": false}, "notes_on_the_results": {"notes": ["Electrons, whose edge lies at the zone-boundary point k = (0, 0, 0.5): 2.59 mₑ along b, 2.92 along a and 170 along c, with a harmonic mean of 4.08. Their density-of-states mass, that of one band with both spins which would hold as many carriers as all their valleys do, is 3.28 mₑ. At the edge's own wavevector, the next band of its spin lies 1.16 eV higher. Among the states within 0.1 eV of the edge, that vertical distance falls to about 0.89 eV. The other spin's edge lies about 1.70 eV higher.", "Holes, whose edge lies at the zone-boundary point k = (0.5, 0.5, −0.5): 1.98 mₑ along b, 4.57 along a and 89 along c, with a harmonic mean of 4.08. Their density-of-states mass, that of one band with both spins which would hold as many carriers as all their valleys do, is 6.64 mₑ. At the edge's own wavevector, the next band of its spin lies 0.71 eV lower. Among the states within 0.1 eV of the edge, that vertical distance falls to about 0.44 eV. The other spin's edge lies about 2.07 eV lower.", "HSE06 puts the valence top at zone-boundary point k = (0, 0, 0.5), so the holes' masses may differ from these.", "The gap of these bands, 0.40 eV, is well under HSE06's, 0.80, but HSE06 can overstate the gaps of such compounds, so either may be the nearer.", "The real crystal may be a metal, without these band edges.", "The remaining notes are on the crystal's structure and ground state.", "The crystal's relaxation began in space group P-31m with 9 atoms in the primitive cell, and didn't keep that symmetry.", "The magnetic order is undecided, since the lowest states are too close to rank with confidence."], "on_the_method": {"known_error": "We have no test on magnets or on bands as narrow as its electrons' and holes', whose masses depend strongly on the functional and the U, and whose real carriers often hop as small polarons."}}, "run_times": {"this_property": ["r²SCAN+U+rVV10 single point with band energies, 6 runs (9 atoms, 192 k-points, spin-polarised): from 9 s (bands at 1 k-point) to 33 s (bands at 271 k-points) on 16 vCPUs, summing to 2.1 min.", "BoltzTraP2, band interpolation and Boltzmann transport (9 atoms, 3 bands, 583 irreducible k-points): 5 s on 4 vCPUs (AMD EPYC).", "Together these used 34 vCPU-minutes."]}}